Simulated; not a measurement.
{"formula": "Sr2Au4InGe3", "space_group": "P-4m2", "property": "plasma frequency and Fermi velocity", "method": {"name": "r²SCAN", "program": "The DFT code and BoltzTraP2 26.3.1", "known_error": "In our tests on 28 metals, its plasma frequencies missed the measured ones by 13% in the median and were mostly too high, most of all in the magnets Fe and FeSn, at 1.7 and 2.6 times the measured."}, "notes": ["BoltzTraP2 interpolated the bands from 105 irreducible k-points. The sums over the Fermi surface are at 300 K, without spin–orbit coupling. The plasma frequency is Drude's, unscreened. All electrons are taken to have one mean free path λ, which isn't calculated. Correlations that make electrons heavier are left out."], "values": {"plasma_frequency_eV": 4.95, "rms_fermi_velocity_1e5_m_per_s": 7.52, "resistivity_times_mean_free_path_1e-16_ohm_m2": 15.5, "lowest_plasma_frequency_eV": 4.18, "highest_plasma_frequency_eV": 5.29, "resistivity_times_mean_free_path_along_best_axis_1e-16_ohm_m2": 13.4, "resistivity_times_mean_free_path_along_worst_axis_1e-16_ohm_m2": 22.8}, "structure": {"cell": {"a": 4.495, "c": 11.005}, "sites": [["Sr", "2g", 0, 0.5, 0.2374], ["Au", "1a", 0, 0, 0], ["Au", "1b", 0.5, 0.5, 0], ["Au", "2g", 0, 0.5, 0.6442], ["In", "1c", 0.5, 0.5, 0.5], ["Ge", "1d", 0, 0, 0.5], ["Ge", "2g", 0, 0.5, 0.8736]], "relaxed_in": "r²SCAN", "starting_structure": "a calculated one from the Alexandria database"}, "ground_state": {"method": "r²SCAN", "program": "dft", "energy_above_hull_meV_per_atom": 8, "magnetic_order": "none"}, "notes_on_the_results": {"notes": ["The plasma frequency is 5.29 eV in the ab plane and 4.18 along c, with a root mean square of 4.95. On their own k-mesh, these sums have 0.37 states per eV and atom at the Fermi level.", "The resistivity times λ is 13.4 × 10⁻¹⁶ Ω m² in the ab plane and 22.8 along c, with a harmonic mean of 15.5."]}, "run_times": {"this_property": ["r²SCAN single point with band energies (10 atoms, 196 k-points, bands at 50 k-points): 38 s on 4 vCPUs (AMD EPYC).", "r²SCAN single point with band energies, 2 runs (10 atoms, 196 k-points): 17 s (bands at 105 k-points) and 39 s (bands at 320 k-points) on 16 vCPUs (AMD EPYC).", "BoltzTraP2, band interpolation and Boltzmann transport, 2 runs (10 atoms, 6 bands): 6 s (50 irreducible k-points) and 7 s (105 irreducible k-points) on 4 vCPUs (AMD EPYC).", "Together these used 18 vCPU-minutes."]}}